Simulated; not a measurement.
{"formula": "RbLaPtO3", "space_group": "C2/m", "property": "refractive index and optical absorption", "method": {"name": "r²SCAN by independent particles, moved to HSE06's gap, without excitons, local fields, phonons or spin–orbit coupling", "program": "dft", "known_error": "In our tests on 54 crystals with direct gaps over 1.2 eV, it missed the refractive index measured below the gap by 3% on average, while Abbe numbers were about a quarter too high, and absorption near the edge was often only half the measured."}, "notes": ["If p, d or f levels of Pt form a band edge, spin–orbit coupling mixes them, which can brighten a weak or forbidden transition, though not one that parity forbids, and can shrink the spread between polarisations. r²SCAN misplaces the f levels of La, so the transitions from or to them are unreliable.", "The onsets share the error of HSE06's gap. We have no test on such crystals, and in our tests on nine compounds of Pd, Pt or Ir without moments, none an oxide, fluoride or chloride, HSE06 missed the measured gap by 0.3 eV on average, either way.", "Coordinates of k are in the reciprocal axes of the conventional cell."], "caution": "Some of these results are doubtful; see the notes after them.", "structure": {"cell": {"a": 13.525, "b": 3.992, "c": 7.918, "beta": 105.54}, "sites": [["Rb", "4i", 0.1388, 0, 0.0611], ["La", "4i", 0.1507, 0, 0.5806], ["Pt", "4i", 0.4918, 0, 0.7144], ["O", "4i", 0.0073, 0, 0.3171], ["O", "4i", 0.3327, 0, 0.6307], ["O", "4i", 0.3512, 0, 0.2277]], "relaxed_in": "r²SCAN", "starting_structure": "a calculated one from the Alexandria database"}, "values": {"refractive_index_at_long_wavelengths": 2.16, "electronic_permittivity": 4.65, "refractive_index_at_589_nm": 2.24, "refractive_index_at_589_nm_by_polarisation": {"at 4° from c": 2.12, "nearly perpendicular to the bc plane": 2.25, "along b": 2.35}, "birefringence_at_long_wavelengths": 0.188, "birefringence_at_589_nm": 0.238, "abbe_number": null, "onset_of_direct_absorption_at_1_per_μm_eV": 3.59, "onset_above_band_gap_eV": 1.35, "onset_of_direct_absorption_at_10_per_μm_eV": 3.93, "direct_absorption_at_589_nm_per_μm": 0, "efficiency_of_an_ideal_solar_cell_0.5_μm_thick_by_direct_absorption_percent": 1.2}, "ground_state": {"method": "r²SCAN", "program": "dft", "energy_above_hull_meV_per_atom": 28, "magnetic_order": "none"}, "notes_on_the_results": {"notes": ["Every transition is moved up by 1.22 eV, which makes the least direct gap 2.81 eV, as in HSE06. The band gap in HSE06 is 2.23 eV, and without phonons nothing is absorbed between the two.", "The transition across r²SCAN's least direct gap, at the zone-boundary point k = (1, 0, 0), is forbidden or nearly so: its Kane energy 2|p|²/m is under 0.01 eV. The first transition at that point whose mean Kane energy is 1 eV or more lies 1.17 eV higher.", "Direct absorption that is under 1 per μm, but can still matter in a thick piece, begins at the least direct gap of 2.81 eV.", "Some polarisation reaches 1 per μm at 3.14 eV, but from 3.22 to 3.48 eV none does, and only at 3.71 eV do they all. The first polarisation lies at 8° from a and the last at 33° from a, 26° apart. In between, the strongest absorption falls back to 0.86 per μm, at 3.40 eV.", "Up to 10 eV, the mean ε₂, smoothed by 0.1 eV, has peaks of 3.8 at 4.2 eV, 3.8 at 5.2 eV and 7.3 at 7.8 eV.", "The mean index rises by 0.0711 from 656 to 486 nm, for an Abbe number of 17.5, which doesn't count, since with phonons the crystal would absorb some of that light across its indirect gap.", "Sunlight (AM1.5G) offers 10.1 mA/cm² above the band gap of 2.23 eV, of which a film 500 nm thick on a mirror, with no reflection at its front, absorbs 0.7 by direct transitions. With only the radiative loss of a perfect absorber with that gap, a film's efficiency would be 1.2%. With so indirect a gap a real film also absorbs with a phonon's help, as silicon does, and could be far more efficient.", "Spin–orbit coupling, which is left out, narrows the least direct gap by 0.13 eV, and may move the onsets by as much.", "A weaker band lies below the main absorption, and the onset at 1 per μm may be either's.", "The remaining notes are on the crystal's structure and ground state.", "In our tests on compounds of Rh, Ir, Pd, Pt or Au with oxygen or a halogen, so narrow a gap in r²SCAN was typically 45 to 65% narrower than HSE06's, which may itself be too wide."]}, "run_times": {"this_property": ["HSE06 single point with band energies (12 atoms, 80 k-points, bands at 5 k-points): 37 s on 16 vCPUs (Intel Xeon).", "r²SCAN single point with independent-particle optics (12 atoms, 200 k-points, 100-point k-mesh for the optics, 132 bands, k·p interpolation between the k-points): 3.6 min on 4 vCPUs (Intel Xeon).", "r²SCAN single point with independent-particle optics (12 atoms, 200 k-points, 1 k-point for the optics, 53 empty bands): 78 s on 4 vCPUs (Intel Xeon).", "Together these used 30 vCPU-minutes."]}}